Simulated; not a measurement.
{"formula": "Na2TiSnCl8", "space_group": "P2/m", "property": "band gap", "method": {"name": "HSE06, without phonons or spin–orbit coupling, but for the values that name the coupling", "program": "dft", "known_error": "We have no test on such crystals, and in our tests on other compounds of early transition metals HSE06 was usually wider than the measured gap, mostly an edge of absorption, by 0.4 to 1.0 eV."}, "notes": ["The change that spin–orbit coupling makes to the gap is from HSE06 made self-consistent with it.", "Coordinates of k are in the reciprocal axes of the conventional cell."], "structure": {"cell": {"a": 5.96, "b": 8.022, "c": 6.354, "beta": 91.15}, "sites": [["Na", "2i", 0, 0.2451, 0], ["Ti", "1g", 0.5, 0, 0.5], ["Sn", "1h", 0.5, 0.5, 0.5], ["Cl", "2m", 0.2715, 0, 0.1945], ["Cl", "2n", 0.234, 0.5, 0.1602], ["Cl", "4o", 0.2742, 0.2112, 0.6454]], "relaxed_in": "r²SCAN+rVV10", "starting_structure": "a calculated one from the Alexandria database"}, "values": {"band_gap_eV": 0.91, "gap_type": "indirect, but nearly direct", "valence_top_at": "zone-boundary point k = (0.5, 0.5, 0)", "conduction_bottom_at": "zone-boundary point k = (0, 0.5, 0)", "least_direct_gap_eV": 0.93, "least_direct_gap_at": "zone-boundary point k = (0.5, 0.5, 0)", "band_gap_with_spin_orbit_eV": 0.91, "least_direct_gap_with_spin_orbit_eV": 0.92}, "ground_state": {"method": "r²SCAN+rVV10", "program": "dft", "energy_above_hull_meV_per_atom": 53, "band_gap_eV": 0.42, "band_gap_with_spin_orbit_eV": 0.4, "magnetic_order": "none"}, "run_times": {"this_property": ["HSE06 single point with band energies, 2 runs (12 atoms): 30 s (12 k-points, bands at 2 k-points) and 48 s (60 k-points, bands at 8 k-points) on 16 vCPUs (Intel Xeon).", "HSE06 single point (12 atoms, 60 k-points): 27 s on 16 vCPUs (Intel Xeon).", "HSE06+SOC single point with band energies (12 atoms, 12 k-points, bands at 2 k-points): 81 s on 16 vCPUs (Intel Xeon).", "Together these used 50 vCPU-minutes."]}}